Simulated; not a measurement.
{"formula": "SnGeO4", "space_group": "I4_1md", "property": "refractive index and optical absorption", "method": {"name": "r²SCAN by independent particles, moved to HSE06's gap, without excitons, local fields, phonons or spin–orbit coupling", "program": "dft", "known_error": "In our tests on 54 crystals with direct gaps over 1.2 eV, it missed the refractive index measured below the gap by 3% on average, while Abbe numbers were about a quarter too high, and absorption near the edge was often only half the measured."}, "notes": ["The onsets share the error of HSE06's gap. In our tests on 31 oxides and halides of Zn, Cd, Ga, In, Ge, Sn or Sb, HSE06's gap was nearly always narrower than the measured one, by 0.55 eV on average.", "The remaining notes are on the crystal's structure and ground state.", "The gap of an oxide of Zn, Cd, In or tetravalent Sn in r²SCAN is often half the real one."], "structure": {"cell": {"a": 6.506, "c": 6.074}, "sites": [["Sn", "4a", 0, 0, 0], ["Ge", "4a", 0, 0, 0.497], ["O", "8b", 0, 0.1902, 0.2671], ["O", "8b", 0, 0.1944, 0.7327]], "relaxed_in": "r²SCAN", "starting_structure": "a calculated one from the Alexandria database"}, "values": {"refractive_index_at_long_wavelengths": 1.94, "electronic_permittivity": 3.77, "refractive_index_at_589_nm": 1.98, "refractive_index_at_589_nm_by_polarisation": {"across c": 1.95, "along c": 2.02}, "birefringence_at_long_wavelengths": 0.077, "birefringence_at_589_nm": 0.072, "abbe_number": 36, "onset_of_direct_absorption_at_1_per_μm_eV": 3.81, "onset_above_band_gap_eV": 0.75, "onset_of_direct_absorption_at_10_per_μm_eV": 5.2, "direct_absorption_at_589_nm_per_μm": 0, "efficiency_of_an_ideal_solar_cell_0.5_μm_thick_by_direct_absorption_percent": 0.3}, "ground_state": {"method": "r²SCAN", "program": "dft", "energy_above_hull_meV_per_atom": 50, "magnetic_order": "none"}, "notes_on_the_results": {"notes": ["Every transition is moved up by 1.14 eV, which makes the least direct gap 3.06 eV, as in HSE06. That is also its band gap.", "The transition across r²SCAN's least direct gap, at Γ, is forbidden or nearly so: its Kane energy 2|p|²/m is under 0.01 eV. The first transition at that point whose mean Kane energy is 1 eV or more lies 0.74 eV higher.", "Direct absorption that is under 1 per μm, but can still matter in a thick piece, begins at the least direct gap of 3.06 eV.", "Some polarisation reaches 1 per μm at 3.80 eV, and at 4.62 eV all of them do, a spread of 0.81 eV. By axis, it is first reached at 3.80 eV across c and 4.62 eV along c.", "Up to 10 eV, the mean ε₂, smoothed, has a peak of 3.7 at 9.1 eV.", "Sunlight (AM1.5G) offers 1.5 mA/cm² above the band gap of 3.06 eV, of which a film 500 nm thick on a mirror, with no reflection at its front, absorbs 0.1. With only the radiative loss of a perfect absorber with that gap, a film's efficiency would be 0.3%."]}, "run_times": {"this_property": ["HSE06 single point (12 atoms, 4×4×4 k-mesh): 12 s on 16 vCPUs (AMD EPYC).", "r²SCAN single point with independent-particle optics, 2 runs (12 atoms, 5×5×5 k-mesh): 9 s (1 k-point for the optics, 17 empty bands) and 74 s (31 empty bands) on 4 vCPUs (AMD EPYC).", "Together these used 8.7 vCPU-minutes."]}}